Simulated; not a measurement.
{"formula": "RbTiBr5", "space_group": "Imm2", "property": "spin–orbit splittings at the band edges", "method": {"name": "r²SCAN with spin–orbit coupling", "program": "dft", "known_error": "In our tests on 11 semiconductors with no atom heavier than tellurium, r²SCAN's split-off energies were typically 5% under the measured ones (in Carrier and Wei, arXiv:cond-mat/0403409), while its gaps are usually too narrow, and its spin splittings have had only one test against measurement (Sakano et al., arXiv:1205.3005)."}, "notes": ["The bands, and so the gap, were made self-consistent with spin–orbit coupling, with no atom moved.", "Coordinates of k are in the reciprocal axes of the conventional cell.", "The remaining notes are on the crystal's structure and ground state.", "The gap of a halide in r²SCAN+rVV10 is typically 25 to 35% too narrow, by our tests."], "structure": {"cell": {"a": 8.399, "b": 10.602, "c": 6.405}, "sites": [["Rb", "2a", 0, 0, 0], ["Ti", "2b", 0, 0.5, 0.0091], ["Br", "2b", 0, 0.5, 0.6405], ["Br", "4c", 0.2043, 0, 0.5166], ["Br", "4d", 0, 0.2984, 0.1847]], "relaxed_in": "r²SCAN+rVV10", "starting_structure": "a calculated one from the Alexandria database"}, "values": {"r²SCAN_gap_without_the_coupling_eV": 2.0, "r²SCAN_gap_with_the_coupling_eV": 1.96, "valence_top_at": "Γ", "conduction_bottom_at": "zone-boundary point k = (0.5, 0.5, 0.5)", "valence_spin_splitting_meV": 0, "valence_spin_splitting_coefficient_α_eV_Å": 0.06, "conduction_spin_splitting_meV": 8}, "ground_state": {"method": "r²SCAN+rVV10", "program": "dft", "energy_above_hull_meV_per_atom": 120, "magnetic_order": "none"}, "notes_on_the_results": {"notes": ["Without the coupling, neither edge is a threefold level that lies clear of the other bands, so no split-off energy is given.", "Spins at the valence edge: the band's two branches lie within 1 meV of each other. Near Γ they part by 2αk, with a linear coefficient α of 0.06 eV Å along [1 0 0] and next to nothing across it. The spins keep mostly to one axis, along [0 1 0]. Their component along it makes up 100% of their squared length, with each direction of k weighted by its splitting squared. Rashba's pattern makes up 53% of the spins' squared length, with the same weights.", "Spins at the conduction edge: the band's two branches lie 8.1 meV apart. The edge is a valley away from the k-points at which time reversal makes them meet, so it has no linear coefficient."]}, "run_times": {"this_property": ["r²SCAN single point, 2 runs (7 atoms): 13 s (144 k-points) and 14 s (45 k-points) on 4 vCPUs (Intel Xeon).", "r²SCAN single point with band energies, 2 runs (7 atoms, 45 k-points): 18 s (bands at 18 k-points) and 20 s (bands at 55 k-points) on 4 vCPUs (Intel Xeon).", "r²SCAN+SOC single point with band energies (7 atoms, 45 k-points, with a search for the band edges over many further k-points): 20 s on 16 vCPUs (Intel Xeon).", "Together these used 9.7 vCPU-minutes."]}}